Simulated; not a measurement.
{"formula": "Cu3NbS4", "space_group": "P-43m", "property": "spin–orbit splittings at the band edges", "method": {"name": "r²SCAN with spin–orbit coupling", "program": "dft", "known_error": "In our tests on 11 semiconductors with no atom heavier than tellurium, r²SCAN's split-off energies were typically 5% under the measured ones (in Carrier and Wei, arXiv:cond-mat/0403409), while its gaps are usually too narrow, and its spin splittings have had only one test against measurement (Sakano et al., arXiv:1205.3005)."}, "notes": ["The bands, and so the gap, were made self-consistent with spin–orbit coupling, with no atom moved.", "Coordinates of k are in the reciprocal axes of the conventional cell.", "The remaining notes are on the crystal's structure and ground state.", "r²SCAN puts Cu's and Ag's filled d levels too high, so such a compound's gap is typically 0.6 to 1.1 eV too narrow, and can close."], "values": {"r²SCAN_gap_without_the_coupling_eV": 1.83, "r²SCAN_gap_with_the_coupling_eV": 1.79, "valence_top_at": "R", "conduction_bottom_at": "near k = (0.5, 0.01, 0.01)", "valence_split_off_energy_eV": 0.053, "valence_spin_splitting_meV": 0, "valence_spin_splitting_coefficient_α_eV_Å": "under 0.05", "conduction_spin_splitting_meV": 1, "conduction_spin_splitting_coefficient_α_eV_Å": 0.06}, "structure": {"cell": {"a": 5.485}, "sites": [["Cu", "3c", 0, 0.5, 0.5], ["Nb", "1b", 0.5, 0.5, 0.5], ["S", "4e", 0.2568, 0.2568, 0.2568]], "relaxed_in": "r²SCAN", "starting_structure": "a measured one from the Crystallography Open Database"}, "ground_state": {"method": "r²SCAN", "program": "dft", "energy_above_hull_meV_per_atom": 0, "magnetic_order": "none"}, "notes_on_the_results": {"notes": ["Without the coupling, the valence edge at R is a threefold level. With it, the edge there is twofold, counting spins, and a fourfold level lies 53 meV lower, which is the split-off energy. The coupling has the reverse of its sign in p orbitals, so papers often give this energy a minus sign.", "Without the coupling, the conduction edge isn't a threefold level that lies clear of the other bands, so it gets no split-off energy.", "Spins at the valence edge: the band's two branches lie within 1 meV of each other. Near R they have no splitting that is linear in k, or one with a coefficient under 0.05 eV Å.", "Spins at the conduction edge: the band's two branches lie 1.0 meV apart. The edge lies 0.008 Å⁻¹ from X, where time reversal makes them meet, and under 1 meV lower than the band there. Near X they part by 2αk, with a linear coefficient α of 0.06 eV Å across [1 0 0] and next to nothing along it. The spins turn the opposite way to k as k goes round the point, in Dresselhaus's pattern. Their component along any one axis makes up at most 50% of their squared length, with each direction of k weighted by its splitting squared. The points that are equivalent to it, or nearly, have other axes, and over them all the share is 33%."]}, "run_times": {"this_property": ["r²SCAN+SOC single point with band energies (8 atoms, 54 k-points, with a search for the band edges): 34 s on 16 vCPUs (AMD EPYC)."]}}